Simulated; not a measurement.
{"property": "adsorption energy", "adsorbate": "MoO2Cl2", "adsorbate_name": "dichlorodioxomolybdenum", "adsorbate_formula": "Cl2MoO2", "surface": "bare TiN(100)", "series": ["Adsorption of compounds of Mo on bare TiN(100), changing the ligands", "Adsorption of MoO2Cl2 on the bare (100) faces of cubic nitrides and carbides, changing the compound", "Adsorption of MoO2Cl2 on the metals, nitrides and oxides that meet in selective deposition, changing the surface"], "definition": "The energy of the slab with one adsorbate, less those of the relaxed clean slab and the free adsorbate, so that a negative one means binding. It has no zero-point, thermal or spin–orbit term.", "method": "Plane-wave PAW DFT, with a dipole correction and Gaussian smearing of 0.2 eV, extrapolated to none. r²SCAN+rVV10 relaxed the slabs at a cutoff of 570 eV with a shifted 2×2 mesh, and their energies are single points with a Γ-centred 3×3 mesh. rev-vdW-DF2 and vdW-DF2 each relaxed the lowest structure and its references again, with no search of its own (so a looser form may be lower in it) and with the slab scaled to its own lattice, at 510 eV (570 for vdW-DF2). The free adsorbate is in a box, at Γ with 0.01 eV of smearing. The DFT code's cutoffs are the middle of a smooth edge, and its single points have its search for lower electronic states. The slab's runs have no spin, and that with the adsorbate was tested for a magnetic state.", "slab": "The slab was cut from the bulk crystal, with 4 atomic layers. The lowest 2 are held at the bulk's places. Its cell has 52 Ti and 52 N, and one adsorbate on one side, which is 0.86 per nm².", "search": "The learned potential PET-MAD with D3 and another learned potential proposed poses from 208 starts and 48 further moves. DFT took a few steps in 9 trials, and went on to relax 2. The search was for the whole molecule, and didn't look for its reactions, whose products may lie much lower. Starts were put in contact, so a barrier may lie between the gas and a structure here.", "known_errors": "Against 5 measured energies of small molecules on RuO₂, IrO₂ and TiN, r²SCAN+rVV10 failed our check. It missed them by 0.47 eV on average (41% of their mean), mostly binding too strongly. The other methods' errors in the energies were 31% in rev-vdW-DF2, 17% in vdW-DF2 and 36% in RPBE. None of those adsorbates had Cl or Mo. Against the RPA on its own structures, on Cu, Ru, Mo and TiN, r²SCAN+rVV10 bound molecules more strongly by 0.42 eV on average (44%, in 38 cases), and atoms and radicals by 0.45 eV (12%, in 17). rev-vdW-DF2 did so by 21% and 13%. In 70 random cases, two searches that were at least as thorough as this one differed by over 0.05 eV in five (by up to 1.2 eV, or about 50%), and in a sixth only one of them found a minimum with the molecule whole. So a lower structure is missed in a few per cent or more. In 25 cases, 1.3 to 2 times the area moved the energy by 0.02 eV on average (1%), and 0.19 at most. On ten metallic faces two more held layers moved CO's and O's energies by 0.06 eV on average (2%), and by 0.13 at most. ", "adsorption_energy_eV": {"r²SCAN+rVV10": -4.87, "rev-vdW-DF2": -4.16, "vdW-DF2": -3.79}, "agreement": "The 3 functionals agree on the sign. They span 1.08 eV, or 22% of r²SCAN+rVV10's value.", "log10_of_the_desorption_rate_per_s": {"about": "Only an estimate, which takes the binding energy for the barrier. Its prefactor of 1e16 per second is assumed, and could be off by two or three powers of ten. Each 0.1 eV of error in the energy is about another, and r²SCAN+rVV10 mostly binds too strongly, so the true rate is probably higher, and may lie outside the range. A reaction may come first.", "150 °C": {"r²SCAN+rVV10": -42, "range_over_the_functionals": [-42, -29]}, "300 °C": {"r²SCAN+rVV10": -27, "range_over_the_functionals": [-27, -17]}}, "in_r²SCAN+rVV10": {"geometry": {"about": "A bond here is a distance within 0.4 Å of the sum of two covalent radii, or 0.3 Å with H.", "binding": "2 of its O are each bonded to 1 Ti of the surface; its Mo is bonded to 1 N of the surface; 2 of its Cl are each bonded to 1 Ti of the surface.", "bonds_to_the_surface": {"adsorbate O (which had bonds to 1 Mo) to surface Ti (which had 5 N among its neighbours)": {"ang": [1.92, 1.92], "bond_index_ICOBI": [0.74, 0.74]}, "adsorbate Mo (which had bonds to 2 Cl and 2 O) to surface N (which had bonds to 5 Ti)": {"ang": [2.02], "bond_index_ICOBI": [0.69]}, "adsorbate Cl (which had bonds to 1 Mo) to surface Ti (which had 5 N among its neighbours)": {"ang": [2.46, 2.46], "bond_index_ICOBI": [0.45, 0.45]}}, "height_of_its_lowest_Mo_over_the_outermost_N_and_Ti_ang": 2.01, "its_most_changed_bonds_free_and_adsorbed_ang": {"Mo–Cl": [[2.249, 2.538], [2.249, 2.538]], "Mo–O": [[1.675, 1.858], [1.675, 1.857]]}, "largest_move_in_the_slab_but_for_H_ang": {"Ti": 0.28}, "shortest_distance_to_its_periodic_images_ang": 6.59}, "parts_of_the_energy_eV": {"straining_the_slab": 1.86, "straining_the_adsorbate": 5.36, "joining_the_two_in_those_shapes": -12.09}, "rVV10's_term_within_the_whole_eV": -0.6, "bader_charges_e": {"net_on_the_adsorbate's_atoms": -1.59, "at_its_closest_bonds_before_and_after": {"adsorbate O (which had bonds to 1 Mo)": [-0.75, -1.03], "adsorbate Mo (which had bonds to 2 Cl and 2 O)": [2.46, 1.83], "surface N (which had bonds to 5 Ti)": [-1.78, -1.75], "adsorbate Cl (which had bonds to 1 Mo)": [-0.48, -0.68]}}, "dipole_of_the_free_adsorbate_debye": 1.22, "work_function_clean_and_covered_eV": [2.78, 4.13], "d_band_centre_of_the_clean_site_from_the_fermi_level_eV": {"Ti": 0.83}, "vibrations": {"about": "Harmonic and unscaled. The slab is fixed but for atoms bonded to the adsorbate (unless 6.5 or more times as heavy as their partner), so some modes are partly the slab's. The zero-point change is with all of it fixed. The adsorbed list has only modes with over 12% of their kinetic energy on the adsorbate, so it may lack the Mo–N stretching against the surface, in which mostly the slab's lighter atom moves. Modes against the surface are rough, and those under 100 cm⁻¹ aren't listed.", "free_per_cm": [1036, 1007, 458, 440, 344, 240, 207, 177, 117], "adsorbed_per_cm": [729, 715, 450, 382, 324, 299, 291, 275, 259, 256, 242, 237, 230, 221, 219, 206, 195, 186, 177, 156, 149, 148, 101], "change_of_zero_point_energy_on_adsorption_eV": 0.02}, "structure": {"about": "In Å, from the slab's nearest atom, with z along the outward normal.", "cell_ang": [[10.77, 0.0, 0.0], [0.0, 10.77, 0.0], [0.0, 0.0, 27.0]], "adsorbate": ["Mo 0.16 -1.94 1.82", "O -0.04 -0.09 1.91", "O -1.62 -2.46 1.91", "Cl 2.62 -1.59 2.35", "Cl 0.79 -4.34 2.36"], "nearest_atoms_of_the_slab": ["Ti 0.00 0.00 0.00", "Ti -1.69 -2.53 0.00", "N 0.44 -2.12 -0.17", "Ti 2.54 -1.68 -0.10", "Ti 0.84 -4.23 -0.10", "N -2.10 -0.43 -0.22", "N -0.42 2.06 -0.17", "N -3.75 -2.94 -0.17", "N -1.26 -4.61 -0.20", "N 2.09 0.40 -0.20", "N 4.58 -1.27 -0.19", "N 1.25 -6.27 -0.19", "N 2.92 -3.78 -0.17", "Ti -2.49 1.63 -0.29", "Ti -4.14 -0.86 -0.29", "Ti 1.66 2.45 -0.29", "Ti -3.32 -5.01 -0.29", "Ti -0.84 -6.67 -0.29", "Ti 4.16 0.81 -0.29"]}}, "as_the_other_functionals_relaxed_it": {"rev-vdW-DF2": {"lattice_longer_by_percent": 0.1, "bond_from_its_O_to_Ti_ang": 1.95}, "vdW-DF2": {"lattice_longer_by_percent": 2.5, "bond_from_its_O_to_Ti_ang": 1.96}}, "orbital_levels_from_the_vacuum_eV": {"about": "An empty level within 1.2 eV of the vacuum is left out.", "r²SCAN+rVV10": {"free_adsorbate": {"highest_filled": -8.68, "lowest_empty": -4.51}}}, "runs_below": "They are those on the slab with its adsorbate, and any that ran out of memory. The references' had like inputs, and are left out with their warnings. The first steps were stopped after six on purpose, which the DFT code can call a failure.", "run_times": ["relaxations with a learned potential, and not DFT (109 atoms): 39 s on one shared H100.", "search for poses with the learned potential PET-MAD-S 1.6.0 and D3 (109 atoms): 965 s on 16 vCPUs (AMD EPYC).", "r²SCAN+rVV10 first steps from several poses in the DFT code, 3 runs (109 atoms): 164 to 657 s each on 8 vCPUs (AMD EPYC).", "r²SCAN+rVV10 relaxation (109 atoms): 283 s on 8 vCPUs (AMD EPYC).", "r²SCAN+rVV10 forces at displaced structures, for vibrations, in the DFT code (109 atoms): 2,968 s on 8 vCPUs (AMD EPYC).", "r²SCAN+rVV10 single point (109 atoms): 1,151 s on 16 vCPUs (AMD EPYC).", "run in the DFT code that needed more memory: 362 s on 8 vCPUs (AMD EPYC).", "rev-vdW-DF2 relaxation (109 atoms): 167 s on 8 vCPUs (AMD EPYC).", "rev-vdW-DF2 single point (109 atoms): 52 s on 16 vCPUs (AMD EPYC).", "vdW-DF2 relaxation (109 atoms): 219 s on 8 vCPUs (AMD EPYC).", "vdW-DF2 single point (109 atoms): 83 s on 16 vCPUs (AMD EPYC)."]}